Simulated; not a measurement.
{"formula": "Cs2Cd(SeO3)2", "space_group": "R-3m", "property": "large polarons", "method": {"name": "r²SCAN, by Fröhlich's model and Feynman's solution of it, from the band masses, the Born charges and the vibrations at Γ", "program": "dft", "known_error": "In our tests on six simple semiconductors and halides, the electrons' coupling lay within 20% of the value that follows from measurements in five (listed by Devreese, arXiv:cond-mat/0004497) and was half of it in CuCl (whose measured phonon we took from memory), and holes, edges of d or f bands and compounds of Pb, Bi or Po weren't tested."}, "notes": ["Spin–orbit coupling is left out. Where an edge is made of the levels of Se, other than s levels, it can change that carrier's mass severalfold, and the other values change with the mass.", "Masses are in electron masses, at the polar phonons' energy from each band edge, and α is the Fröhlich coupling. The model leaves out short-range forces, which can trap a carrier whatever its α.", "Here k is in the reciprocal vectors of the cell that is given.", "The remaining notes are on the crystal's structure and ground state.", "The gap in r²SCAN is typically 20 to 30% too narrow, by our tests."], "structure": {"cell": {"a": 5.837, "c": 20.978}, "sites": [["Cs", "6c", 0, 0, 0.1993], ["Cd", "3a", 0, 0, 0], ["Se", "6c", 0, 0, 0.3694], ["O", "18h", 0.1527, 0.8473, 0.5962]], "relaxed_in": "r²SCAN", "starting_structure": "a measured one from the Crystallography Open Database"}, "values": {"electron_frohlich_coupling": 3.39, "electron_polaron_binding_meV": 121, "electron_polaron_mass_m_e": 1.6, "hole_frohlich_coupling": null, "hole_polaron_binding_meV": null, "hole_polaron_mass_m_e": null, "mean_longitudinal_polar_phonon_meV": 35}, "ground_state": {"method": "r²SCAN", "program": "dft", "energy_above_hull_meV_per_atom": 0, "magnetic_order": "none"}, "notes_on_the_results": {"notes": ["ε∞ is 3.15 and ε₀ is 7.72, and 1/ε∞ − 1/ε₀, as a mean over directions, is 0.186. The longitudinal polar modes that screen most lie between 14 and 97 meV. One mean stands for them only roughly.", "Electrons, at Γ: the conductivity mass is 0.66, and α uses ⟨√m⟩² = 0.73. Summed over the polar modes, α is 3.39, and with a mean phonon of 34 meV the length √(ħ/2mω) is 12.4 Å. The polaron is bound by 121 meV, and its mass is 1.6. With the band's anisotropy, the coupling is taken to add to the polaron's mass as α = 3.82 would in a round band. By direction and band, the masses run from about 0.49 to 2.2 or more, so one mass stands for them only roughly.", "Holes, at a point near k = (0.26, 0.21, 1.5): their bands are flat in some direction, so they have no mass, and the model doesn't apply."]}, "run_times": {"this_property": ["r²SCAN DFPT Γ-point phonons, permittivity and Born charges with their ground state (11 atoms, 4×4×4 k-mesh, further k-points of its own for the field's response): 23 s on 16 vCPUs (AMD EPYC).", "r²SCAN single point with band energies, 4 runs (11 atoms, 4×4×4 k-mesh): from 6 s (bands at 8 k-points) to 18 s (bands at 56 k-points) on 4 vCPUs (AMD EPYC), summing to 40 s.", "r²SCAN single point with band energies (11 atoms, 4×4×4 k-mesh, bands at 393 k-points): 15 s on 16 vCPUs (AMD EPYC).", "Together these used 13 vCPU-minutes."]}}